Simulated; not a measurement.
{"step": "CCC* → C2* + C*", "face": "Mo₅Si₃(110)", "about": "Part of a network of reactions for the thermal atomic layer deposition of Mo5Si3 on itself. The slab was cut from the crystal at rev-vdW-DF2's lattice (a = 9.661, c = 4.905 Å), and is 6.8 Å thick, with its lowest 39% of atoms held and Si outermost. In rev-vdW-DF2 it had the lowest surface energy of 18 endings of 3 low-index faces that aren't polar, each in its smallest cell, at chemical potentials midway between those of the film's equilibria with its two neighbouring solids. In rev-vdW-DF2's tests of this slab with Cl, CO and an adatom, a finer k-mesh than the energies' moved an energy of adsorption by up to 0.01 eV (0.7%), a wider cell (where the site was the same) by 0.010 eV (0.5%), and more held layers by 0.11 eV (5.8%), where the percentages are of those energies' mean size.", "method": "Plane-wave PAW DFT in our DFT code. rev-vdW-DF2 made the structures and vibrations, from starts that learned potentials proposed, and r²SCAN+rVV10, optB88-vdW and RPBE are single points on those structures. optB88-vdW is close kin to rev-vdW-DF2, so their agreement shows little, and RPBE has no dispersion, so it binds large fragments too weakly. A star marks what is adsorbed. Each fragment is alone in its cell on a clean face, where a film that grows is crowded and rough. Energies are electronic, with no zero-point energy unless they say so. The slab is Mo30Si24, with its lowest 21 atoms held, in a cell of 1.01 nm² by 20 Å, with a dipole correction. Its k-mesh is 2×2 shifted for structures and 3×3 for energies, which are extrapolated from a Gaussian smearing of 0.2 eV. Each energy had a search for lower electronic states. rev-vdW-DF2's also tested for a magnet, and the other methods have spin only where it found one. Wavenumbers are with the slab held still, so by the reduced mass the stretch of a bond to one of its atoms is too low, by up to about half where that atom is much the lighter. Reactants and products are each at their lowest found, and apart, from runs that aren't among those timed here. Atoms count as bonded within 1.22 times the sum of their covalent radii plus 0.1 Å, and hollows of different stacking aren't told apart.", "search": "The learned potential PET-MAD began 18 scans and 40 guesses with the bonds half made, and refined the lowest, which it also tried at 24 other places. Another learned potential climbed from 32 copies of the lowest tops. DFT tried 2 of the lowest paths, and a lower one may exist. Moves between sites and conformers are taken to be faster than the step. One calculator jumped between all these structures, which is the likely cause of any warning on its trajectory's energy.", "known_errors": ["Against 15 barriers of small molecules on Ru, Rh, Ir and NiAl, derived from measurements (three are those of functionals that match molecular beams, one of them RPBE), the mean absolute error was 0.41 eV (46% of the mean size) in rev-vdW-DF2, 0.50 (55%) in r²SCAN+rVV10, 0.35 (39%) in optB88-vdW and 0.16 (18%) in RPBE. On average rev-vdW-DF2 put the 7 from the gas 0.56 eV (77%) too low, the 5 splittings on the surface 0.29 eV (31%) too low and the 3 recombinations 0.28 eV (22%) too high. In rev-vdW-DF2, 29 differences between them of over 0.2 eV (0.87 on average) were 58% off, and 86% had the right sign. So rev-vdW-DF2 missed our pass mark (0.2 eV and 25%, with differences under 50% off and 85% right in sign). RPBE met it. Trends between faces are barely tested. No measured case had a halogen, a precursor or a large ligand, or was on Mo or a silicide.", "No measured case had B, Si, P, a bare cluster or a C–C scission, and the error in an energy of formation grows with each atom.", "A random 162 steps were searched again on PET-MAD alone, about three times as hard and from another seed. In rev-vdW-DF2 its top was over 0.1 eV lower (about 14% of a typical barrier) in 24, and that much higher in 11. Only 10 of the lower ones were converged saddles that lead to the products, and those were at most 0.5 eV lower.", "As a test of the program alone, VASP made r²SCAN+rVV10 single points on the same structures for 1099 steps of smaller fragments without spin. Its barriers differed from our DFT code's by a mean 0.004 eV (0.6% of their mean size), and by at most 0.03."], "outcome": "The top is a saddle that was converged on DFT's forces, with a negative curvature along its mode. DFT relaxations from its two sides gave the structures before and after it. Those could stop at 0.05 eV/Å, so either may be a shelf and no true minimum.", "top_above_the_reactants_eV": {"rev-vdW-DF2": 1.79, "r²SCAN+rVV10": 2.02, "optB88-vdW": 1.85, "RPBE": 2.03, "range": "0.24 eV, 12% of their mean size (0.23 eV without RPBE)"}, "reaction_energy_eV": {"rev-vdW-DF2": 1.31, "r²SCAN+rVV10": 1.36, "optB88-vdW": 1.33, "RPBE": 1.43, "range": "0.12 eV, 9% of their mean size (0.05 eV without RPBE)", "signs": "agree"}, "rates": {"about": "By transition-state theory, at kT/h over the highest in free energy of the top and the two sides, with no tunnelling, diffusion or count of equivalent paths. Where two fragments meet, a constant is per site, and is to be multiplied by both coverages. The adsorbate's atoms vibrate harmonically on a rigid slab, with imaginary modes and those under 50 cm⁻¹ raised to that, which understates the entropy of what is loosely bound.", "°C": [200, 300, 400], "forward": {"rev-vdW-DF2_zero_point_change_to_the_top_eV": -0.08, "rev-vdW-DF2_prefactor_over_the_top_at_300_°C_per_s": "5.7e+12", "log10_rate_constant_per_s": {"rev-vdW-DF2": [-5.5, -2.3, 0.0], "r²SCAN+rVV10": [-8.0, -4.3, -1.8], "optB88-vdW": [-6.1, -2.8, -0.5], "RPBE": [-8.0, -4.4, -1.8], "range": [2.5, 2.1, 1.8], "range_without_RPBE": [2.5, 2.0, 1.8]}}, "backward": {"rev-vdW-DF2_zero_point_change_to_the_top_eV": -0.01, "rev-vdW-DF2_prefactor_over_the_top_at_300_°C_per_s": "3.6e+12", "log10_rate_constant_per_s": {"rev-vdW-DF2": [7.6, 8.5, 9.1], "r²SCAN+rVV10": [5.7, 6.9, 7.7], "optB88-vdW": [7.2, 8.2, 8.8], "RPBE": [6.4, 7.5, 8.2], "range": [1.9, 1.6, 1.4], "range_without_RPBE": [1.9, 1.6, 1.4]}}}, "in_rev-vdW-DF2": {"apart": {"CCC*": "C to 1 Mo and 2 Si; C to 1 Mo; C to 2 Mo", "C*": "C to 2 Mo and 1 Si", "C2*": "C to 1 Mo and 1 Si; C to 2 Mo and 1 Si"}, "along_the_path": {"before": {"eV_against_the_top_on_the_structures_mesh": -0.97, "parting_C2–C3_Å": 1.45, "bonded": "C to 2 Mo and 1 Si (×3)"}, "top": {"eV_against_the_top_on_the_structures_mesh": 0.0, "parting_C2–C3_Å": 2.16, "bonded": "C to 2 Mo and 1 Si (×3)"}, "after": {"eV_against_the_top_on_the_structures_mesh": -0.05, "parting_C2–C3_Å": 2.43, "bonded": "C to 2 Mo and 2 Si; C to 2 Mo and 1 Si (×2)"}}, "at_the_top": {"bonds_to_the_slab_Å": {"C1–Si(s)": [1.89], "C1–Mo(s)": [2.16, 2.31], "C2–Si(s)": [1.89], "C2–Mo(s)": [2.21, 2.28], "C3–Si(s)": [1.86], "C3–Mo(s)": [2.01, 2.03]}, "own_bonds_Å": {"C1–C2": 1.39}, "bader_charge_e": -3.44, "bader_charges_e": {"C1": -1.13, "C2": -0.97, "C3": -1.34}, "work_function_eV": {"clean": 4.92, "with_it": 5.03}, "d_band_centre_of_the_bonded_atoms_when_clean_eV": -0.34, "largest_move_of_a_slab_atom_Å": 0.5, "wavenumbers_cm-1": "194 363 401 449 474 522 550 632 1230", "structure_Å": "C1 0.00 0.00 0.16; C2 -1.08 0.88 0.18; C3 -0.23 2.86 0.09; Mo(s) -0.91 0.11 -1.96; Mo(s) 1.71 -0.67 -0.97; Si(s) -0.74 -1.74 0.23; Mo(s) -1.94 2.57 -0.95; Si(s) -2.79 0.09 0.27; Si(s) 1.09 1.94 -0.85; Mo(s) -0.03 4.59 -0.93"}}, "doubts": ["Some of these results are doubtful; see the notes after them."], "notes_on_the_results": {"doubts": ["On a rigid slab the saddle has no imaginary mode, so its lowest one is left out of the rates."]}, "run_times": ["a search for a fragment's poses with the learned potential PET-MAD (57 atoms): 353 s on 16 vCPUs (AMD EPYC).", "a search for a step's saddles with the learned potential PET-MAD (57 atoms): 847 s on 16 vCPUs (Intel Xeon).", "rev-vdW-DF2 search for a saddle and its ends in our DFT code, with the learned potential PET-MAD choosing the steps (57 atoms): 280 s on 16 vCPUs (AMD EPYC).", "rev-vdW-DF2 relaxation of a slab in our DFT code (54 atoms): 20 s on 16 vCPUs (AMD EPYC).", "rev-vdW-DF2 single point on a slab in our DFT code, with a search for lower electronic states, 3 runs (54 to 57 atoms): 11 to 123 s each on 16 vCPUs (AMD EPYC).", "r²SCAN+rVV10 single point on a slab in our DFT code, with a search for lower electronic states, 2 runs (54 to 57 atoms): 84 to 190 s each on 16 vCPUs (Intel Xeon).", "optB88-vdW single point on a slab in our DFT code, with a search for lower electronic states, 2 runs (54 to 57 atoms): 24 to 50 s each on 16 vCPUs (AMD EPYC, Intel Xeon).", "RPBE single point on a slab in our DFT code, with a search for lower electronic states, 2 runs (54 to 57 atoms): 32 to 51 s each on 16 vCPUs (Intel Xeon).", "searches for saddles and their ends with a learned potential, and not DFT (57 atoms): 15 s on one shared H100.", "rev-vdW-DF2 force constants of an adsorbate by finite differences in our DFT code (57 atoms): 130 s on 16 vCPUs (AMD EPYC)."]}